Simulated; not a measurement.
{"formula": "TiVN", "space_group": "P2_1/c", "property": "optical response and colour of a metal", "method": {"name": "r²SCAN", "program": "dft", "known_error": "In our tests on 21 metals, its reflectance near 633 nm missed the measured one by 4 percentage points in the median, but by 19 to 28 in copper, TiN and AuAl₂, and in an earlier test by 38 in VN."}, "notes": ["The spectrum is that of independent particles, without local fields or spin–orbit coupling. The free electrons' damping isn't calculated, but taken as 0.1 eV. The transitions between bands are smeared by 0.1 eV, and their lifetimes, which would smooth peaks and dips, are left out.", "A reflectance is a flat surface's at normal incidence, and the colour is that of its mirror reflection in daylight. They and ε are means over polarisations. The film is free-standing and has that mean ε, and the sunlight is AM1.5G. The sphere is far smaller than the wavelength, and a value for a range is a mean over photon energy.", "The lowest plasmon is taken as the first energy at which ε₁ rises through zero with an ε₂ under 2, or under 5 if that zero is sharp. The strongest peak of energy loss can lie far higher. Over 8 eV ε₁ often grazes zero, so the plasmon can be many eV wide, and another zero could have counted. Its energy hasn't been tested against measurement."], "structure": {"cell": {"a": 5.005, "b": 4.603, "c": 5.818, "beta": 90.2}, "sites": [["Ti", "4e", 0.0829, 0.2475, 0.1266], ["V", "4e", 0.4203, 0.7402, 0.1145], ["N", "4e", 0.2616, 0.5039, 0.3744]], "relaxed_in": "r²SCAN", "starting_structure": "a calculated one from the Alexandria database"}, "values": {"unscreened_plasma_energy_of_free_electrons_eV": 2.45, "least_unscreened_plasma_energy_over_polarisations_eV": 2.22, "polarisation_of_plasmon_and_onset": "in the direction in which the crystal conducts best", "lowest_plasmon_eV": 13.84, "interband_onset_eV": null, "reflectance_percent": {"450 nm": 53, "550 nm": 55, "633 nm": 54, "650 nm": 54}, "permittivity_at_633_nm": {"ε1": 4.2, "ε2": 24}, "interband_ε2": {"0.5 eV": 62, "0.75 eV": 50, "1 eV": 41, "1.25 eV": 33, "1.5 eV": 28, "2 eV": 24, "3 eV": 17, "5 eV": 8.1}, "colour_CIELAB": {"L*": 79, "a*": -1, "b*": 1, "C*": 2}, "sunlight_absorbed_by_an_opaque_piece_percent": 43, "daylight_through_a_10_nm_film_percent": 19, "width_of_hyperbolic_range_eV": 0.0, "absorption_of_a_small_sphere_in_water_um2_per_um3": {"400 to 700 nm": 12, "700 to 1350 nm": 4.4}, "mean_interband_ε2_from_800_to_2500_nm": 42}, "ground_state": {"method": "r²SCAN", "program": "dft", "energy_above_hull_meV_per_atom": 97, "magnetic_order": "none"}, "notes_on_the_results": {"notes": ["The free electrons' plasma energy is 2.45 eV (2.7 along b, 2.4 at 36° from c and 2.2 at 35° from a). The plasmon is given for light polarised in the direction in which the crystal conducts best. That polarisation's ε₁ first rises through zero at 0.36 eV, but with an ε₂ of 84 that is too damped to count as a plasmon. The lowest zero that is sharp, or has little loss, is the plasmon at 13.84 eV.", "For light polarised in the direction in which the crystal conducts best, the ε₂ of the transitions between bands is already over 1 at 0.3 eV, the lowest energy that is looked at, so no onset is given. A clear window, in which it stays under 1 just above the plasmon, is looked for only where the plasmon lies under 5 eV.", "The absorption of a small sphere of it in water has no strong, clear peak between 0.5 and 5 eV, but rises to 62 μm² per μm³ by 5 eV. The sphere's plasmon needs ε₁ near −3.5 and a small ε₂.", "From 2.23 eV to 2.89 eV, ε₁ is negative for one polarisation and positive for another, and that is the widest of several such stretches. But to count as hyperbolic it has to be larger in size than ε₂ in both, and no such range is 0.05 eV wide. Within that stretch it comes nearest at 2.77 eV, where ε is −1.3 + 20i along b and 1.2 + 18i at 32° from a.", "The remaining notes are on the crystal's structure and ground state.", "The crystal lies 97 meV per atom above another structure of this formula, one from our own calculations in space group P4/nmm."]}, "run_times": {"this_property": ["r²SCAN single point with independent-particle optics (12 atoms, 450 k-points, 147 bands, k·p interpolation between the k-points): 21 s on 16 vCPUs (AMD EPYC)."]}}